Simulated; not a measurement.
{"formula": "Sb2OSe2", "space_group": "C2/m", "property": "lattice thermal conductivity", "of": {"temperature_K": 600}, "method": {"name": "the phonons' Boltzmann equation with three-phonon, four-phonon and isotope scattering, and wave-like tunnelling between branches, on forces from r²SCAN+rVV10", "program": "The DFT code, phono3py 4.13 and FourPhonon 1.3, with our own scripts for the force constants", "known_error": "In our tests near 300 K, some in PBEsol, crystals that were too anharmonic for this method or had imaginary modes came out at 0.3 to 4 times the measured value."}, "notes": ["The crystal is taken as perfectly ordered, and any mixing of its elements on one kind of site, as in a solid solution, would usually lower the conductivity, and greatly if their masses differ widely.", "An element's sites are numbered in the order in which the structure lists them.", "Wavevectors q are in the reciprocal axes of the conventional cell.", "The values leave out spin–orbit coupling.", "The remaining notes are on the crystal's structure and ground state.", "Without spin–orbit coupling, a narrow gap in r²SCAN+rVV10 of a compound of Sb, Te, Hg or Tl can be too wide as well as too narrow."], "caution": "Some of these results are doubtful; see the notes after them.", "values": {"conductivity_W_per_m_K": null}, "structure": {"cell": {"a": 11.375, "b": 4.106, "c": 10.528, "beta": 103.53}, "sites": [["Sb", "4i", 0.1144, 0, 0.3786], ["Sb", "4i", 0.2009, 0, 0.8713], ["O", "4i", 0.2587, 0, 0.0677], ["Se", "4i", 0.3462, 0, 0.413], ["Se", "4i", 0.413, 0, 0.8119]], "relaxed_in": "r²SCAN+rVV10", "starting_structure": "a calculated one, made by putting other elements into a structure from the Materials Project or the Crystallography Open Database and relaxing it with the learned potential PET-OMat"}, "ground_state": {"method": "r²SCAN+rVV10", "program": "dft", "energy_above_hull_meV_per_atom": 6, "magnetic_order": "none"}, "notes_on_the_results": {"notes": ["The conductivity isn't settled, since at 600 K the calculated widths of its phonons are on average 12.1% of their frequencies, and we trust this perturbation theory only up to 8%. The fitted force constants give no imaginary phonon.", "Much of the heat would pass by tunnelling between modes, which this method overestimates in a crystal of weakly bound layers, chains or molecules. The solution itself came to 1.11 W/(m K), as a mean over directions. That and the figures below may be far off, and count as no values. In our tests, crystals that were too anharmonic mostly came out at 0.4 to 0.9 times their measured conductivities, but CuI at 4 times. The force constants were fitted to the forces in 142 randomly displaced supercells, with Born charges found by perturbation theory with r²SCAN.", "By direction, the solution came to 0.47 W/(m K) along a, 2.30 along b and 0.59 along c, and its principal values are 0.45, 0.59 and 2.30. The lowest lies 8° from the normal to b and c. The lowest isn't settled, since much of it is tunnelling between modes, which this method overestimates across weakly bound layers or chains.", "The heat capacity is 1.69 MJ/(m³ K). In displacements as large as classical thermal motion's, the cubic forces are 23% of the harmonic ones. The strongest bonds set that figure, which says little of a loosely held atom. Over all the modes, most of which carry little heat, the phonons' widths are on average 12.1% of their frequencies. Four-phonon collisions make 21% of the scattering of those that carry the heat.", "Half of the heat is carried by phonons below 41 cm⁻¹, and nine tenths below 346, in a spectrum that reaches 633. Half is carried by free paths of over 5.7 nm, in modes that hold 2.3% of the heat capacity. Half is carried by phonons that are faster than 2.0 km/s, and half by those that live longer than 3.6 ps. These medians follow whichever modes still carry the heat, so more scattering can raise them.", "By frequency, in steps of 50 cm⁻¹ from zero, the shares of the heat are 59, 17, 3, 4, 3, 2, 2, 2, 2 and 2%, with 5% above 500. By branch, counted from the lowest at each wavevector, the first 6 carry 23, 20, 16, 4, 3 and 2%, and the other 24 together 32%.", "These are the 8 modes with the largest shares of the heat on this mesh of 1,050 wavevectors, each with its number of equivalent wavevectors, its frequency, speed and lifetime, and their joint share: branch 3 at q = (0, 0, 1/7), ×2, 14 cm⁻¹, 2.9 km/s, 36 ps, 1.8%; branch 2 at q = (0, 1/15, 0), ×2, 15 cm⁻¹, 2.7 km/s, 28 ps, 1.5%; branch 3 at q = (1/5, 1/15, 0), ×4, 26 cm⁻¹, 3.6 km/s, 8.3 ps, 1.4%; branch 3 at q = (1/5, 0, 0), ×2, 17 cm⁻¹, 2.8 km/s, 22 ps, 1.3%; branch 3 at q = (1/5, 0, −1/7), ×2, 18 cm⁻¹, 2.6 km/s, 26 ps, 1.3%; branch 3 at q = (1/5, 1/15, −1/7), ×4, 31 cm⁻¹, 3.7 km/s, 7.3 ps, 1.2%; branch 3 at q = (0, 1/15, 1/7), ×4, 29 cm⁻¹, 3.9 km/s, 6.5 ps, 1.2%; branch 2 at q = (0, 0, 1/7), ×2, 12 cm⁻¹, 2.5 km/s, 32 ps, 1.1%. The modes nearest Γ also stand for the longer waves that the mesh misses, so their shares, and those of the lowest frequencies, depend on the mesh. The four-phonon rates are sampled at random, so the lifetime and share of a mode that is scattered mostly that way can be far off.", "It would be 28% higher without four-phonon scattering, the same with one isotope of each element, and 2% lower by relaxation times, which treat every collision as resisting the flow. Tunnelling between modes gives 22% of it, or 0.25 W/(m K), which is left out of the shares of the heat above. Our own correction for the longest sound waves, which phono3py's mesh samples poorly, gives 7% of the conductivity. In grains of 100 nm, whose walls scatter every phonon, it is 1.00 W/(m K), or 90% as much. That includes 0.25 W/(m K) of tunnelling, which was calculated again with the walls' scattering added to the modes' widths. Of the heat in those grains, tunnelling aside, half is carried below 46 cm⁻¹ and nine tenths below 382, and the lowest three branches carry 53%. Tunnelling isn't calculated again for the mean values without four-phonon scattering and with one isotope of each element, but is held at 0.25 W/(m K).", "By the fitted force constants, the lowest optical mode at Γ is 40 cm⁻¹, moving the atoms mostly along b, with 95% of its kinetic energy on Sb (95% on Sb1); and the lowest mode of the waves that double the cell, at q = (0, 0, 1/2), is 20 cm⁻¹, moving the atoms mostly along a, with 59% of its kinetic energy on Sb (48% on Sb2 and 10% on Sb1) and 33% on Se (28% on Se2). Under 40 cm⁻¹ the fit can be off by tens of cm⁻¹, and can hide a weak instability. A mode can be low because its atoms are heavy, so these shares needn't show which atom is held most loosely.", "At 600 K its phonons are strongly damped. Heat then also shifts their frequencies, which is left out, and can change the value by a third or more.", "A separate calculation of its harmonic spectrum, by frozen waves, found no imaginary mode at its own wavevectors."]}, "run_times": {"this_property": ["Drawing of randomly displaced supercells: 2 s on 4 vCPUs (AMD EPYC).", "r²SCAN+rVV10 single point, 120 runs: from 9 s (30 atoms, 12 k-points) to 42 s (50 atoms, 24 k-points) on 16 vCPUs (AMD EPYC), summing to 31 min.", "r²SCAN+rVV10 single point, 26 runs (30 atoms): from 23 s to 30 s (both of those: 2×2×2 k-mesh) on 4 vCPUs (AMD EPYC), summing to 11 min.", "r²SCAN DFPT permittivity and Born charges with their ground state (10 atoms, 96 k-points, further k-points of its own for the field's response): 49 s on 16 vCPUs (AMD EPYC).", "phono3py and FourPhonon, phonon Boltzmann transport with three-phonon scattering and randomly sampled four-phonon processes, after a fit of force constants to given forces (10 atoms, 1,050 three-phonon q-points): 5.3 min on 16 vCPUs (AMD EPYC).", "Together these used 11 vCPU-hours."]}}